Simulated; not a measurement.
{"material": "amorphous Hf₅₁Al₄₉ oxide", "nominal_atomic_percent": {"Al": 17.79, "Hf": 18.51, "O": 63.7}, "how_its_cells_were_made": "The learned potential PET-MAD-S 1.6 cooled 6 melts of about 101 atoms (starting temperature 4100 to 4500 K) at 91 to 98 K/ps, with its pressure corrected to DFT's, to 45% of their starting temperature, and then to 300 K in a few ps. VASP, in r²SCAN+rVV10 without spin, then relaxed each glass's atoms and volume at 0 K. Springs kept the hot anions from pairing. So fast a quench leaves more disorder than a real glass has, and the composition may really crystallise or unmix.", "cells": 6, "density": {"method": "The volume that VASP's r²SCAN+rVV10 gave after the learned potential's quench.", "known_error": "It was 4% from the measured density (root mean square) in 45 oxide glasses and dense films.", "g_per_cm3": 7.04}, "thermal_conductivity": {"method": "Calculated by the harmonic theory of Allen and Feldman, in r²SCAN+rVV10 without spin, by our plane-wave PAW DFT code. That relaxed each cell's atoms again at its volume, to 0.003 eV/Å, and found its force constants by perturbation theory, at 500 eV and Γ. They were interpolated to 4×4×4 wavevectors, with the long-ranged forces of the Born charges. A mode's diffusivity sums its couplings to the others by the heat flux, and we gave that sum's delta function a Gaussian's standard deviation of 1.3 to 1.4 meV, which is four spacings of the lower half of the modes. The modes have Bose–Einstein statistics, and the structure is frozen at every temperature. Anharmonicity, the long free paths of sound waves, any electrons' heat and a film's interfaces are left out.", "known_error": "It usually reads low, and it failed its check on films. For about 55 bulk oxide glasses at room temperature, it gave a median 0.8 of the measured value, and 0.65 to 1.1 for eight in ten. About a quarter of those were measured as diffusivities, which we multiplied by our own heat capacities. For 19 oxide and nitride films the median was 0.8 too, but that range was 0.5 to 1.6, and it predicted the changes between one laboratory's films no better than assuming none. In–Zn and In–Ga–Zn oxides read 0.45 to 0.75, and no oxide of Hf or Zr could be checked. Other temperatures are nearly unchecked, and the cold values can be much lower still, as Si₃N₄'s was at 100 K.", "numerical_tests": "In tests on three to fourteen oxide cells each, other k-points, a higher cutoff or HSE06 moved the value at 300 K by under 2%. Twice the atoms moved Al₂O₃'s by 2%, and SiO₂'s by −1 ± 8%. VASP's force constants, with our own sum, agreed within 3% in two cells.", "at_300_k_w_per_m_k": 0.919, "its_standard_error_over_the_cells": 0.02, "by_cell_at_300_k_w_per_m_k": {"1": 0.933, "2": 0.889, "3": 0.861, "4": 0.987, "5": 0.902, "6": 0.941}, "thermal_diffusivity_at_300_k_mm2_per_s": 0.355, "by_temperature_w_per_m_k": {"100 K": 0.38, "150 K": 0.567, "200 K": 0.718, "250 K": 0.833, "300 K": 0.919, "400 K": 1.03, "500 K": 1.09, "600 K": 1.13}}, "minimum_thermal_conductivity": {"method": "Cahill and Pohl's formula, for comparison, with the speeds of sound from Voigt's averages of VASP's r²SCAN+rVV10 elastic constants. For those a learned potential proposed how the ions follow a strain.", "known_error": "For about 75 oxides and nitrides, the value at 300 K was a median 1.0 times the measured one, and 0.7 to 1.6 for eight in ten. Such cells' Young's moduli average about a fifth under the measured ones, so the speeds are probably a tenth low.", "longitudinal_and_transverse_speeds_km_per_s": [5.69, 3.04], "at_300_k_w_per_m_k": 1.1, "at_high_temperature_w_per_m_k": 1.3}, "thermodynamics": {"method": "Our harmonic sums over the same r²SCAN+rVV10 modes of our DFT code, at constant volume.", "known_error": "They weren't checked against measurements. They leave out anharmonicity, expansion, the glass transition and the configurational entropy.", "heat_capacity_j_per_g_k": {"100 K": 0.132, "150 K": 0.209, "200 K": 0.275, "250 K": 0.327, "300 K": 0.367, "400 K": 0.419, "500 K": 0.45, "600 K": 0.469}, "vibrational_entropy_at_300_k_j_per_k_and_mole_of_atoms": 16.9, "zero_point_energy_mev_per_atom": 78.0}, "vibrations": {"method": "Our sums over the same harmonic r²SCAN+rVV10 modes and Allen–Feldman diffusivities of our DFT code, with the cells pooled. A participation ratio is 1 where all atoms share a mode's energy equally.", "known_error": "They weren't checked against measurements. In four cells of various glasses, VASP's wavenumbers agreed within about 5 cm⁻¹ (root mean square). So small a cell describes the lowest band poorly, and overstates a localised mode's participation ratio.", "columns": ["per cent of the modes", "their mean diffusivity in mm²/s", "per cent of the conductivity at 300 K", "their mean participation ratio at Γ", "per cent of the infrared intensity at Γ, by the Born charges of every cell"], "by_wavenumber_per_cm": {"0 to 50": [0.9, 1.101, 4.1, 0.12, 0.1], "50 to 100": [5.7, 0.5, 11.2, 0.18, 0.6], "100 to 150": [8.0, 0.376, 11.6, 0.2, 1.3], "150 to 200": [6.9, 0.345, 8.9, 0.31, 2.6], "200 to 250": [6.8, 0.329, 8.1, 0.42, 4.8], "250 to 300": [7.0, 0.345, 8.3, 0.42, 6.8], "300 to 350": [7.4, 0.352, 8.5, 0.41, 8.2], "350 to 400": [6.9, 0.362, 7.7, 0.41, 8.4], "400 to 450": [6.7, 0.345, 6.6, 0.4, 9.9], "450 to 500": [6.9, 0.334, 6.0, 0.38, 9.7], "500 to 550": [6.6, 0.323, 5.1, 0.37, 10.9], "550 to 600": [6.2, 0.297, 4.0, 0.35, 9.2], "600 to 650": [5.2, 0.286, 2.9, 0.32, 9.0], "650 to 700": [4.5, 0.275, 2.2, 0.31, 4.4], "700 to 750": [4.3, 0.267, 1.8, 0.28, 4.4], "750 to 800": [3.9, 0.27, 1.5, 0.25, 3.5], "800 to 850": [3.2, 0.233, 0.9, 0.17, 3.1], "850 to 900": [2.0, 0.18, 0.4, 0.1, 1.8], "900 to 950": [0.8, 0.091, 0.1, 0.07, 0.5], "950 to 1000": [0.2, 0.054, 0.0, 0.03, 0.5]}}, "dielectric_response": {"method": "Perturbation theory in r²SCAN+rVV10 by our DFT code, on a shifted 2×2×2 mesh, with the ions' part from the harmonic modes at Γ. One soft mode can dominate that part in a cell, so these are medians over every cell.", "known_error": "These weren't themselves checked against measurements. In 356 oxide cells both constants were a median 2% above those of a method in VASP, whose static constant erred by about 25% against measured oxides. That one was 1.6 to 1.8 times too high for five of nine films with much La or Zr, and only 0.4 to 0.6 of the four highest measured constants, those of Nb₂O₅, SrTa₂O₆, LaLuO₃ and a bismuth borate.", "electronic_dielectric_constant": 3.76, "static_dielectric_constant": 14.9, "mean_born_charges_e": {"Al": 2.96, "Hf": 4.82, "O": -2.22}}, "run_times": ["r²SCAN+rVV10 relaxation, perturbation theory with a field and Allen–Feldman sums in our DFT code, 6 runs (99 to 102 atoms): 557 to 692 s each on 16 vCPUs (AMD EPYC)."]}